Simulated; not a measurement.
{"formula": "LaPuPd2As2O2", "space_group": "P4mm", "property": "band gap", "method": {"name": "HSE06, without phonons or spin–orbit coupling", "program": "dft", "known_error": "In our tests HSE06 left no gap in two magnets that are measured to have one of about 1 eV or more."}, "notes": ["The calculation keeps the crystal's symmetry, so it could miss a gap that needs orbitals or charges to order, or atoms to pair.", "The remaining notes are on the crystal's structure and ground state.", "A partly filled 5f shell has several states in r²SCAN, and a calculation can end in one that is up to 0.1 eV per atom above the lowest, with another gap and another ranking of the magnetic orders. In our tests, r²SCAN's volumes for metals with moments on plutonium ran from 6% too small to 10% too large.", "The ground state's moments on plutonium are the spins alone, without the orbital moments that spin–orbit coupling brings. The real moments on plutonium, and their order, may be quite different, and in many such metals they vanish.", "DFT can miss strong correlation in the 5f bands of plutonium, so the real states at the Fermi level may be quite different.", "r²SCAN can give a metal moments that are too large, or that the real one lacks, and can choose the wrong order."], "caution": "Some of these results are doubtful; see the notes after them.", "structure": {"cell": {"a": 4.153, "c": 8.314}, "sites": [["La", "1a", 0, 0, 0], ["Pu", "1b", 0.5, 0.5, 0.2795], ["Pd", "2c", 0.5, 0, 0.6266], ["As", "1a", 0, 0, 0.4608], ["As", "1b", 0.5, 0.5, 0.7924], ["O", "2c", 0.5, 0, 0.1412]], "relaxed_in": "r²SCAN", "starting_structure": "a calculated one from the Open Quantum Materials Database"}, "values": {"band_gap_eV": 0.0}, "ground_state": {"method": "r²SCAN", "program": "dft", "energy_above_hull_meV_per_atom": 38, "band_gap_eV": 0.0, "band_gap_with_spin_orbit_eV": 0.0, "magnetic_order": "antiferromagnetic", "kind_of_order_is_decided_in_this_method": false}, "notes_on_the_results": {"notes": ["HSE06's state is the lower of two that were found with the d or f orbitals filled differently, by 2 meV per atom.", "The remaining notes are on the crystal's structure and ground state.", "The magnetic order is undecided, since the lowest states are too close to rank with confidence.", "Spin–orbit coupling takes the ground state's density of states at the Fermi level from 0.62 to 0.49 per eV per atom."]}, "run_times": {"this_property": ["HSE06 single point with band energies (16 atoms, 72 k-points, bands at 7 k-points, spin-polarised): 22 min on 16 vCPUs (Intel Xeon).", "HSE06 single point with band energies (16 atoms, 72 k-points, bands at 7 k-points, spin-polarised): 14 min on 32 vCPUs (Intel Xeon).", "PBEsol+U single point, 3 runs (16 atoms, 8 k-points, spin-polarised): 17 to 35 s each on 4 vCPUs (Intel Xeon), summing to 76 s.", "PBEsol+U search for the lowest filling of the orbitals (16 atoms, 8 k-points, spin-polarised, light settings): 1.8 min on 4 vCPUs (Intel Xeon).", "Together these used 13 vCPU-hours."]}}